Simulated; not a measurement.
{"formula": "FeTiWO6", "space_group": "P4_2nm", "property": "a calculation that gave no result", "of": {"calculation": "magnetocrystalline anisotropy", "settings": {"functional": "r2SCAN", "self-consistent": false}}, "method": {"name": "magnetocrystalline anisotropy, for the crystal as relaxed in r²SCAN+U (U = 2.5 eV on Fe, 1.4 eV on Ti and 3 eV on W)", "program": "dft"}, "notes": ["The remaining notes are on the crystal's structure and ground state.", "In our tests on oxides, the gap in r²SCAN with a U missed measured ones by 0.5 eV on average, and was about as often too wide as too narrow.", "r²SCAN+U can choose the wrong magnetic order, or give one to a crystal that really has none."], "structure": {"cell": {"a": 4.691, "c": 8.964}, "sites": [["Fe", "2a", 0, 0, 0], ["Ti", "2a", 0, 0, 0.3294], ["W", "2a", 0, 0, 0.6687], ["O", "4c", 0.1867, 0.1867, 0.5022], ["O", "4c", 0.2066, 0.2066, 0.8152], ["O", "4c", 0.2109, 0.2109, 0.1779]], "relaxed_in": "r²SCAN+U (U = 2.5 eV on Fe, 1.4 eV on Ti and 3 eV on W)", "starting_structure": "a calculated one from the Alexandria database"}, "ground_state": {"method": "r²SCAN+U", "program": "dft", "energy_above_hull_meV_per_atom": 33, "magnetic_order": "antiferromagnetic"}, "notes_on_the_results": {"notes": ["The anisotropy is not settled, since the spins' response to spin–orbit coupling comes out unstable. An unstable response may be the method's fault, or the calculated collinear order may be no minimum."]}, "run_times": {"this_calculation": ["r²SCAN single point with force-theorem magnetic anisotropy, stopped by an error, 3 runs (36 atoms, 45 k-points, spin-polarised): 88 s to 3.2 min each on 16 vCPUs (AMD EPYC), summing to 6.8 min."]}}